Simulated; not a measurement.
{"formula": "MgAl2S4", "space_group": "Pnma", "property": "Seebeck coefficient against doping and temperature", "of": {"carriers": "electrons"}, "method": {"name": "Boltzmann equation at a constant relaxation time, on r²SCAN's bands with spin–orbit coupling", "program": "Our DFT code and BoltzTraP2 26.3.1", "known_error": "In our only tests with gaps over 1 eV in r²SCAN, on three oxides and TiCoSb, whose gaps reach 2.2 eV, it fell short of all 14 measured coefficients, typically by a third. Our checks add no k-points between the lines that a note describes, so a value can occasionally be off by several times what they show, above all where many bands cross near an edge, as in a supercell."}, "notes": ["Each mass is that of one parabolic band with as many electrons and the same conductivity or Seebeck coefficient.", "The values without an axis are for grains of all orientations side by side.", "While one sign of carrier conducts, the coefficient depends on how the relaxation time changes with energy, and not on its length. The second set of values has scattering in proportion to the density of states, which in doped crystals missed measurements by more, nearly always falling short, and sometimes had the wrong sign.", "The highest power factor is sought among the dopings of 10¹⁷ to 10²¹ per cm³ that give the coefficient the carriers' own sign, and leave the Fermi level within 0.5 eV of the gap.", "Doping only moves the Fermi level in the static crystal's bands, which is crude at 10²¹ per cm³. Phonon drag and polarons are left out, and whether the crystal can be so doped or so heated isn't calculated.", "The remaining notes are on the crystal's structure and ground state.", "The gap in r²SCAN is typically 20 to 30% too narrow, by our tests."], "caution": "The crystal's structure or ground state is in some doubt; see the notes after the results.", "structure": {"cell": {"a": 12.549, "b": 7.234, "c": 5.925}, "sites": [["Mg", "4c", 0.2347, 0.25, 0.4979], ["Al", "4a", 0, 0, 0], ["Al", "4c", 0.4149, 0.25, 0.91], ["S", "4c", 0.0739, 0.25, 0.7711], ["S", "4c", 0.4158, 0.25, 0.2868], ["S", "8d", 0.158, 0.5048, 0.2396]], "relaxed_in": "r²SCAN", "starting_structure": "a measured one from the Crystallography Open Database"}, "values": {"net_doping_per_cm3": [1e+18, 1e+19, 1e+20, 1e+21], "seebeck_coefficient_microvolt_per_K": {"300 K": [-516, -319, -137, -28], "600 K": [-596, -398, -205, -63], "900 K": [-645, -447, -252, -96]}, "seebeck_coefficient_with_scattering_by_density_of_states_microvolt_per_K": {"300 K": [-482, -288, -118, null], "600 K": [-566, -369, -177, 1], "900 K": [-604, -405, -209, -22]}, "seebeck_coefficient_by_axis_microvolt_per_K": {"a": {"300 K": [-519, -322, -135, null], "600 K": [-593, -395, -200, null], "900 K": [-638, -440, -245, -80]}, "b": {"300 K": [-513, -318, -144, -48], "600 K": [-612, -415, -225, -103], "900 K": [-681, -484, -291, -151]}, "c": {"300 K": [-514, -318, -136, -19], "600 K": [-595, -397, -204, -53], "900 K": [-640, -442, -247, -85]}}, "conductivity_over_relaxation_time_1e18_per_ohm_m_s": {"300 K": [0.04, 0.4, 3.9, 36], "600 K": [0.039, 0.39, 3.9, 34], "900 K": [0.038, 0.38, 3.7, 32]}, "conductivity_over_relaxation_time_by_axis_1e18_per_ohm_m_s": {"a": {"300 K": [0.048, 0.48, 4.8, 43], "600 K": [0.047, 0.47, 4.6, 39], "900 K": [0.044, 0.44, 4.4, 35]}, "b": {"300 K": [0.013, 0.13, 1.3, 17], "600 K": [0.014, 0.14, 1.4, 17], "900 K": [0.015, 0.15, 1.5, 18]}, "c": {"300 K": [0.059, 0.58, 5.6, 48], "600 K": [0.057, 0.57, 5.6, 45], "900 K": [0.054, 0.54, 5.3, 42]}}, "fermi_level_above_the_conduction_band_bottom_eV": {"300 K": [-0.09, -0.03, 0.05, 0.33], "600 K": [-0.23, -0.11, 0.02, 0.31], "900 K": [-0.4, -0.22, -0.02, 0.28]}, "conductivity_mass_in_electron_masses": {"300 K": [0.7, 0.71, 0.72, 0.79], "600 K": [0.72, 0.72, 0.72, 0.83], "900 K": [0.75, 0.75, 0.75, 0.89]}, "seebeck_mass_in_electron_masses": {"300 K": [1.2, 1.2, 1.2, 0.94], "600 K": [1.1, 1.1, 1.1, 1.1], "900 K": [1.1, 1.1, 1.1, 1.1]}, "highest_power_factor_over_relaxation_time_1e10_W_per_m_K2_s": {"300 K": 7.3, "600 K": 18, "900 K": 31}, "doping_at_that_power_factor_per_cm3": {"300 K": 9e+19, "600 K": 2e+20, "900 K": 4e+20}, "seebeck_coefficient_at_that_power_factor_microvolt_per_K": {"300 K": -145, "600 K": -151, "900 K": -141}, "gap_of_these_bands_eV": 3.53}, "ground_state": {"method": "r²SCAN", "program": "our DFT code", "energy_above_hull_meV_per_atom": 0, "magnetic_order": "none"}, "notes_on_the_results": {"notes": ["The bands have a gap of 3.53 eV, against a gap of 3.53 eV without spin–orbit coupling.", "The sums count the calculated bands' states within 1.2 eV of the band edges, with BoltzTraP2's limit on the Fermi function's argument (fd._FD_XMAX) set to 60. For the second set, our script finds the mean squared velocity at each energy in bins of 0.005 meV, on up to eight randomly shifted k-meshes.", "BoltzTraP2 interpolated the bands from 287 k-points that symmetry leaves distinct, and misses further points near the edges by about 2 meV. The crystal's lattice planes lie up to 12.5 Å apart, so each k-point near a band edge was put on a line of 12 across the zone, at right angles to those planes. As a check, the sums were repeated with lines of half as many, and with a Fourier series that is smoother from one line to the next, each time with other random shifts. That changes the given tables of Seebeck coefficients and conductivities by 5% or less, with a coefficient's size taken as at least 86 μV/K and at most 500. Any that it changes by over 5%, or doesn't give, is null, as is an axis's coefficient wherever its conductivity is. So is any mass or power factor that rests on one, or itself changes by over 10%, or whose best doping isn't settled.", "The remaining notes are on the crystal's structure and ground state.", "Only estimates put some other structures of this formula higher, so one may still be lower. They rest on stored DFT results in ABINIT's r²SCAN, shifted by a fit to the scale of our DFT code's r²SCAN. Only the shift depends on structures that a learned potential relaxed."]}, "run_times": {"this_property": ["Our DFT code, r²SCAN+SOC single point with band energies, 4 runs (28 atoms, 16 k-points): from 27 s (bands at 24 k-points) to 2.0 min (bands at 112 k-points) on 16 vCPUs, summing to 4.5 min.", "BoltzTraP2, band interpolation and Boltzmann transport, 3 runs (28 atoms, 23 bands): from 34 s to 38 s (both of those: 287 irreducible k-points) on 4 vCPUs (AMD EPYC), summing to 1.8 min.", "Together these used 80 vCPU-minutes."]}}